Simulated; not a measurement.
{"formula": "BaPuO4(OH)·H2O", "space_group": "P-1", "property": "Bader charges", "method": {"name": "r²SCAN+U (U = 1 eV on Pu), with Bader's analysis of the density", "program": "our DFT code", "known_error": "In our tests on over 100 crystals, our DFT code's and VASP's mean charges of an element differed by 0.01 e in the median, and by about 0.3 e at most, in perchlorates, where our DFT code's match a calculation with all the electrons."}, "notes": ["Sites are numbered by element in the order of the structure's list, and are given only where an element's atoms differ by 0.05 e or more.", "A Bader charge is not an oxidation state: in a salt it's usually smaller, and in an alloy it also counts how the atoms share the space.", "Our own script averages the atoms' charges, and gives any maximum of the density on a bond between two like atoms of a non-metal or metalloid to those atoms.", "The values leave out spin–orbit coupling.", "The remaining notes are on the crystal's structure and ground state.", "With spin–orbit coupling a gap in r²SCAN+U is usually too narrow, so it needn't be nearer the real one than the gap without.", "r²SCAN+U can choose the wrong magnetic order, or give one to a crystal that really has none."], "caution": "The crystal's structure or ground state is in some doubt; see the notes after the results.", "values": {"mean_charges_e": {"Ba": 1.69, "Pu": 2.79, "O": -1.05, "H": 0.61}, "charges_of_unlike_sites_e": {"O1": -0.97, "O2": -0.96, "O3": -0.96, "O4": -1.24, "O5": -1.25, "O6": -0.95}, "mean_basin_volumes_Å3": {"Ba": 24.2, "Pu": 13.6, "O": 16.2, "H": 2.1}}, "structure": {"cell": {"a": 6.737, "b": 6.988, "c": 7.395, "alpha": 89.5, "beta": 65.68, "gamma": 66.13}, "sites": [["Ba", "2i", 0.2091, 0.4599, 0.1672], ["Pu", "1a", 0, 0, 0], ["Pu", "1h", 0.5, 0.5, 0.5], ["O", "2i", 0.0769, 0.2314, 0.9801], ["O", "2i", 0.2115, 0.4921, 0.5389], ["O", "2i", 0.2481, 0.8407, 0.0705], ["O", "2i", 0.2925, 0.8649, 0.66], ["O", "2i", 0.3197, 0.082, 0.3268], ["O", "2i", 0.4659, 0.4346, 0.7521], ["H", "2i", 0.2633, 0.9539, 0.563], ["H", "2i", 0.3449, 0.9641, 0.2378], ["H", "2i", 0.4773, 0.0628, 0.3152]], "relaxed_in": "r²SCAN+U (U = 1 eV on Pu)", "starting_structure": "a guess, made by putting other elements into another crystal's structure, and relaxing or resizing it with learned potentials"}, "ground_state": {"method": "r²SCAN+U", "program": "our DFT code", "energy_above_hull_meV_per_atom": 18, "magnetic_order": "ferrimagnetic"}, "notes_on_the_results": {"notes": ["The remaining notes are on the crystal's structure and ground state.", "The ground state's moments on plutonium are the spins alone, without the orbital moments that spin–orbit coupling brings. The real moments on plutonium, and their order, may be quite different, or they may vanish.", "Its opposed Pu moments are equal, as in an antiferromagnet, and it counts as ferrimagnetic only because no symmetry relates their sites."]}, "run_times": {"this_property": ["Our DFT code, r²SCAN+U single point with Bader charges (22 atoms, 150 k-points, spin-polarised): 35 s on 16 vCPUs (AMD EPYC)."]}}